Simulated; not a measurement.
{"formula": "C2H10GaN", "space_group": "C2/c", "property": "relaxed structure and formation energy", "method": {"name": "r²SCAN+rVV10", "program": "dft", "known_error": "On molecular and organic crystals with hydrogen in our tests, none with a Hubbard U, it put 14 formation energies 0.1 eV per atom below their measured enthalpies, and made volumes 5% too small, on average. Its competing phases and elements may have used any of our builds. Put on one zero, their energies agreed within 0.13 meV per atom in nine of ten, but about one magnetic run in fifty ended in another state."}, "notes": ["The hull is built from a list of measured and predicted phases of these elements, in the same method. Most of those were relaxed by a learned potential and then loosely by DFT, which in a few left the potential's cell as it was.", "The formation energy leaves out zero-point energy, which matters with so much hydrogen, and in our tests those of compounds rich in N–H bonds lay 0.06 to 0.19 eV per atom below their measured enthalpies.", "The cohesive energy is relative to free atoms, and not to free molecules.", "An organic compound can lie far above the hull and still keep, since its bonds change only over high barriers.", "The groups are judged by their atoms' distances, and leave out bonds to metals.", "A label such as H1 counts that element's sites, in the structure's order.", "Our list of phases has no other structure of this formula, so none was compared.", "In a crystal of molecules, the gap in r²SCAN+rVV10 was typically 35 to 45% narrower than by G₀W₀ in our tests."], "values": {"formation_energy_eV_per_atom": -0.125, "energy_above_hull_meV_per_atom": 162, "cohesive_energy_eV_per_atom": 3.45, "band_gap_eV": 5.6, "gap_is_direct": false, "least_direct_gap_eV": 5.63, "density_g_per_cm3": 1.56, "volume_Å3_per_atom": 8.97, "magnetic_order": "none", "covalent_groups_of_non_metals_per_formula_unit": {"C2H7N": 1}, "dimensions_of_bonding": 0, "is_polar": false, "nearest_neighbours_Å": {"N–H": 1.02, "H–C": 1.09, "H–Ga": 1.56}, "neighbours": {"N": "1 H at 1.02 Å, 2 C at 1.47 Å (C–N–C 112°) and 1 Ga at 2.08 Å", "H1, H2, H3, H4, H6 and H7": "1 C at 1.09 Å", "H5, H9 and H10": "1 Ga at 1.56 to 1.57 Å", "H8": "1 N at 1.02 Å", "Ga": "3 H (1 at 1.56 and 2 at 1.57 Å) and 1 N at 2.08 Å [GaH₃N, with angles of 99 to 118°]", "C1 and C2": "3 H at 1.09 Å and 1 N at 1.47 Å"}, "shortest_distances_of_other_pairs_Å": {"Ga–Ga": 3.48}, "lowest_mixture_of_other_formulas": [{"formula": "CH4", "space_group": "I-43m", "share_of_atoms": 0.714, "formation_energy_eV_per_atom": -0.258, "structure_is_from": "the Materials Project"}, {"formula": "NH3", "space_group": "P2_13", "share_of_atoms": 0.191, "formation_energy_eV_per_atom": -0.365, "structure_is_from": "the Materials Project"}, {"formula": "GaN", "space_group": "P6_3mc", "share_of_atoms": 0.048, "formation_energy_eV_per_atom": -0.713, "structure_is_from": "the Materials Project"}, {"formula": "Ga", "share_of_atoms": 0.048}], "energy_above_that_mixture_meV_per_atom": 162}, "measured": ["Measured at 150 K: a = 16.965 Å, b = 6.365 Å, c = 10.395 Å and β = 102.29° (Tang et al., Journal of the Chemical Society Dalton Transactions, 2001; COD 7010705). The relaxed volume is 8.4% smaller. In the measured cell, the relaxed fractional coordinates put every atom but H within 0.10 Å of its measured place, and every H within 0.37 Å. A measured place of H is often rough, above all where it was found with X-rays, which hardly see H and put it too near the atom that it is bonded to.", "Measured: volume 10.00 Å³/atom (230 K, diffraction).", "Measured: volume 9.79 Å³/atom (150 K, diffraction)."], "structure": {"cell": {"a": 16.448, "b": 6.163, "c": 10.087, "beta": 100.77}, "sites": [["N", "8f", 0.1394, 0.239, 0.0696], ["H", "8f", 0.0312, 0.1577, 0.1394], ["H", "8f", 0.0445, 0.1915, 0.9018], ["H", "8f", 0.0633, 0.4315, 0.171], ["H", "8f", 0.0753, 0.4672, 0.9311], ["H", "8f", 0.1076, 0.2084, 0.5472], ["H", "8f", 0.1182, 0.2182, 0.2683], ["H", "8f", 0.14, 0.2824, 0.8627], ["H", "8f", 0.1885, 0.3421, 0.0969], ["H", "8f", 0.2439, 0.0795, 0.7168], ["H", "8f", 0.2348, 0.0487, 0.4502], ["Ga", "8f", 0.1893, 0.0711, 0.5733], ["C", "8f", 0.0847, 0.2637, 0.1685], ["C", "8f", 0.0972, 0.2996, 0.9327]], "relaxed_in": "r²SCAN+rVV10", "before_relaxation": {"source": "a measured one from the Crystallography Open Database", "space_group": "C2/c", "cell": {"a": 16.965, "b": 6.365, "c": 10.395, "beta": 102.29}, "sites": [["N", "8f", 0.1399, 0.239, 0.0734], ["H", "8f", 0.0441, 0.1644, 0.1523], ["H", "8f", 0.0473, 0.211, 0.9154], ["H", "8f", 0.069, 0.4069, 0.1697], ["H", "8f", 0.0793, 0.447, 0.941], ["H", "8f", 0.111, 0.193, 0.533], ["H", "8f", 0.122, 0.2328, 0.26], ["H", "8f", 0.1302, 0.2794, 0.8774], ["H", "8f", 0.1834, 0.3304, 0.0966], ["H", "8f", 0.223, 0.092, 0.716], ["H", "8f", 0.232, 0.053, 0.465], ["Ga", "8f", 0.1863, 0.0634, 0.5737], ["C", "8f", 0.0895, 0.2628, 0.1722], ["C", "8f", 0.0954, 0.2991, 0.9407]]}}, "notes_on_the_results": {"notes": ["DFT reaches this structure both by itself and after a learned potential has taken the relaxation's first steps. No distortion of lower symmetry was looked for, except any that an order of spins or orbitals brings, so the crystal may be unstable against one.", "Its volume ends 8% smaller than in the measured structure from which it began. The calculation leaves out thermal and zero-point expansion.", "The strongest bonds, judged by their lengths, form separate GaC₂NH₁₀ groups, and the shortest contact between those is H–H at 1.91 Å. Between atoms other than H it is Ga–Ga at 3.48 Å.", "The formation energy is relative to N₂ molecules, H₂ molecules, α-Ga and graphite.", "The relaxed crystal is itself among the listed phases, and the Materials Project or the COD lists a sample in its space group.", "No moments survive from a start with parallel spins.", "The band gap is indirect, from a point near k = (0.15, 0, 0.17) to a point near k = (1, 0.07, 0). The least direct gap lies at Γ. Here k is in the reciprocal axes of the conventional cell."]}, "run_times": {"relaxation_and_ground_state": ["The learned potential PET-MAD, first guess at the structure, which DFT may not use (56 atoms): 25 s on 4 vCPUs (AMD EPYC).", "r²SCAN+rVV10 single point, 2 runs (56 atoms, 24 k-points, spin-polarised): 11 to 14 s each on 16 vCPUs (AMD EPYC).", "r²SCAN+rVV10 relaxation, 5 runs (56 atoms): from 10 s (24 k-points, 2 steps) to 27 s (24 k-points, 11 steps) on 16 vCPUs (AMD EPYC), summing to 75 s.", "r²SCAN+rVV10 single point with band energies, 3 runs (56 atoms, 24 k-points): from 7 s (bands at 10 k-points) to 15 s (bands at 63 k-points) on 16 vCPUs (AMD EPYC), summing to 31 s.", "Together these used 37 vCPU-minutes."]}}